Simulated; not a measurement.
{"formula": "K2Hg3Sn2S8", "space_group": "Aea2", "property": "relaxed structure and ground state", "method": {"name": "LDA", "program": "dft", "in_general": "The crystal is relaxed with density functional theory in a plane-wave PAW code, using LDA, the local density approximation, with spin. DFT starts from a learned potential's guess (PET-MAD or PET-OMat) where that lies near the starting structure, and from the starting structure too where the guess goes far. A few collinear magnetic orders are tried wherever a moment survives, and the relaxation keeps the starting symmetry unless such an order lowers it. All this is at 0 K, for perfectly ordered crystals, without zero-point energy, spin–orbit coupling, a Hubbard U or long-range dispersion forces.", "caveats": ["Its PAW files were made for PBE, and in tests two programs' LDA formation energies typically differed by 0.01 eV per atom, and by 0.02 in oxides."]}, "values": {"volume_Å3_per_atom": 25.58, "density_g_per_cm3": 5.08, "formation_energy_eV_per_atom": -0.547, "band_gap_eV": 1.07, "least_direct_gap_eV": 1.77, "magnetic_order": "none"}, "structure": {"cell": {"a": 19.232, "b": 9.711, "c": 8.218}, "sites": [["K", "8b", 0.1191, 0.2142, 0], ["Hg", "4a", 0, 0, 0.3433], ["Hg", "8b", 0.2438, 0.4655, 0.1961], ["Sn", "8b", 0.1306, 0.2199, 0.5047], ["S", "8b", 0.0272, 0.2348, 0.3386], ["S", "8b", 0.1215, 0.0137, 0.6644], ["S", "8b", 0.1323, 0.4255, 0.6668], ["S", "8b", 0.233, 0.2164, 0.348]], "relaxed_in": "LDA", "starting_structure": "a measured one from the Crystallography Open Database", "before_relaxation": {"space_group": "Aea2", "cell": {"a": 19.563, "b": 9.853, "c": 8.467}, "sites": [["K", "8b", 0.1163, 0.2066, 0], ["Hg", "4a", 0, 0, 0.3543], ["Hg", "8b", 0.2452, 0.4607, 0.1953], ["Sn", "8b", 0.1332, 0.215, 0.5071], ["S", "8b", 0.0308, 0.2302, 0.3483], ["S", "8b", 0.125, 0.0108, 0.6609], ["S", "8b", 0.1328, 0.4167, 0.665], ["S", "8b", 0.233, 0.2126, 0.3537]]}}, "measured": ["Measured at an unlisted temperature: a = 19.563 Å, b = 9.853 Å and c = 8.467 Å (Liao et al., Journal of the American Chemical Society, 2003; COD 4114010). The relaxed volume is 6.0% smaller. In the measured cell, the relaxed fractional coordinates put every atom within 0.11 Å of its measured place."], "notes_on_the_results": {"notes": ["Relaxed K₂Hg₃Sn₂S₈: space group Aea2, 30 atoms in the primitive cell, 25.58 Å³ per atom, 5.08 g/cm³", "Neighbours: K has 8 S at 3.11 to 3.60 Å [KS₈ triangular dodecahedron]. Hg1 has 4 S (2 at 2.34 and 2 at 3.02 Å, the nearest two 178° apart) [HgS₄, with angles of 87, 92, 123 and 178°; 2 more S at 3.53 Å]. Hg2 has 4 S (2 at 2.41 to 2.42 and 2 at 2.73 to 2.77 Å, the nearest two 168° apart) [HgS₄, with angles of 89 to 168°]. Sn has 4 S (1 at 2.35, 2 at 2.40 and 1 at 2.42 Å) [SnS₄ tetrahedron, angles 106 to 113°]. S1 and S2 have 1 Hg at 2.34 to 2.41 Å, 1 Sn at 2.40 to 2.42 Å (Hg–S–Sn 97 to 99°) and 2 K at 3.15 to 3.38 Å. S3 has 1 Sn at 2.40 Å, 2 Hg at 2.42 and 3.02 Å and 2 K at 3.13 and 3.43 Å. S4 has 1 Sn at 2.35 Å, 2 Hg at 2.73 and 2.77 Å and 2 K at 3.11 and 3.60 Å. The shortest Hg–Sn distance is 3.55 Å and K–Hg 3.78 Å.", "Formation energy: −0.547 eV per atom, from bcc K (space group Im-3m), solid Hg (space group R-3m), white Sn (space group I4_1/amd; LDA puts this form 18 meV per atom lower than grey Sn) and orthorhombic S₈ (space group Fddd).", "Magnetism: no moments survive from a start with parallel spins.", "Band gap (LDA): 1.07 eV, indirect, from the zone-boundary point k = (0, 1, 0) to Γ. The least direct gap is 1.77 eV, at Γ. Here k is in the reciprocal axes of the conventional cell."]}, "run_times": {"this_calculation": ["LDA single point, 2 runs (30 atoms): 77 s (50 k-points) and 83 s (16 k-points, spin-polarised) on 4 vCPUs (AMD EPYC).", "LDA relaxation (30 atoms, 16 k-points, 6 steps): 39 s on 16 vCPUs (Intel Xeon).", "LDA single point with band energies, 2 runs (30 atoms, 16 k-points): 24 s (bands at 41 k-points) and 25 s (bands at 16 k-points) on 16 vCPUs (AMD EPYC).", "Together these used 34 vCPU-minutes."]}}